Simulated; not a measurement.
{"formula": "Sc12InAl3", "space_group": "P4/mmm", "property": "plasma frequency and Fermi velocity", "method": {"name": "r²SCAN", "program": "The DFT code and BoltzTraP2 26.3.1", "known_error": "In our tests on 28 metals, its plasma frequencies missed the measured ones by 13% in the median and were mostly too high, most of all in the magnets Fe and FeSn, at 1.7 and 2.6 times the measured."}, "notes": ["BoltzTraP2 interpolated the bands from 396 irreducible k-points. The sums over the Fermi surface are at 300 K, without spin–orbit coupling. The plasma frequency is Drude's, unscreened. All electrons are taken to have one mean free path λ, which isn't calculated. Correlations that make electrons heavier are left out.", "These are the figures of the magnetic order that is given, and can change much with that order.", "The remaining notes are on the crystal's structure and ground state.", "r²SCAN can give a metal moments that are too large, or that the real one lacks, and can choose the wrong order."], "structure": {"cell": {"a": 4.464, "c": 17.841}, "sites": [["Sc", "1a", 0, 0, 0], ["Sc", "1b", 0, 0, 0.5], ["Sc", "2g", 0, 0, 0.2516], ["Sc", "4i", 0, 0.5, 0.1286], ["Sc", "4i", 0, 0.5, 0.3761], ["In", "1c", 0.5, 0.5, 0], ["Al", "1d", 0.5, 0.5, 0.5], ["Al", "2h", 0.5, 0.5, 0.2516]], "relaxed_in": "r²SCAN", "starting_structure": "a calculated one from the Alexandria database"}, "values": {"plasma_frequency_eV": 2.59, "rms_fermi_velocity_1e5_m_per_s": 2.91, "resistivity_times_mean_free_path_1e-16_ohm_m2": 23.6, "lowest_plasma_frequency_eV": 2.42, "highest_plasma_frequency_eV": 2.67, "resistivity_times_mean_free_path_along_best_axis_1e-16_ohm_m2": 22.1, "resistivity_times_mean_free_path_along_worst_axis_1e-16_ohm_m2": 27.3, "spin_polarisation_of_current_percent": 16}, "ground_state": {"method": "r²SCAN", "program": "dft", "energy_above_hull_meV_per_atom": 31, "magnetic_order": "ferromagnetic"}, "notes_on_the_results": {"notes": ["The plasma frequency is 2.67 eV in the ab plane and 2.42 along c, with a root mean square of 2.59.", "The resistivity times λ is 22.1 × 10⁻¹⁶ Ω m² in the ab plane and 27.3 along c, with a harmonic mean of 23.6.", "The mean plasma frequency is 1.97 eV for the majority spin and 1.68 eV for the minority spin, which add in squares. In these sums the two spins have 0.53 and 0.14 states per eV and atom, with root-mean-square velocities of 2.49 and 4.08 × 10⁵ m/s. With one relaxation time, the current's spin polarisation is 16%, in favour of the majority spin."]}, "run_times": {"this_property": ["r²SCAN single point with band energies, 7 runs (16 atoms, 676 k-points, spin-polarised): from 43 s (bands at 40 k-points) to 1.8 min (bands at 320 k-points) on 16 vCPUs (AMD EPYC), summing to 8.8 min.", "BoltzTraP2, band interpolation and Boltzmann transport, 4 runs (16 atoms): from 5 s (28 bands, 40 irreducible k-points) to 9 s (28 bands, 396 irreducible k-points) on 4 vCPUs (AMD EPYC), summing to 28 s.", "Together these used 2.4 vCPU-hours."]}}